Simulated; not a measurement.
{"formula": "Ag2BiSbSe4", "space_group": "Imma", "property": "electric field gradients and quadrupole couplings", "method": {"name": "r²SCAN", "program": "dft", "known_error": "In our tests on 74 crystals, 83 quadrupole couplings of various elements lay typically 10% from the measured ones, and within 25% four times in five, though small ones can be far off."}, "notes": ["The gradients are for atoms at rest. Vzz is the tensor's principal value of largest size. A coupling is the size of eQVzz/h, for the isotope's tabulated quadrupole moment Q (Stone, IAEA, INDC(NDS)-0833, 2021, and for Bi arXiv:2503.19488). A site's number counts its element's sites in the structure's order. The gradients are calculated with harder PAW data than usual, which can change the gradients at elements other than Bi by about a tenth.", "Spin–orbit coupling is left out, which can move the gradients at and beside Bi and Sb. In our tests it moved some heavy elements' by next to nothing, and Bi's in Bi₂Se₃ by over half.", "The remaining notes are on the crystal's structure and ground state.", "r²SCAN puts Cu's and Ag's filled d levels too high, so such a compound's gap is typically 0.6 to 1.1 eV too narrow, and can close."], "caution": "Some of these results are doubtful; see the notes after them.", "structure": {"cell": {"a": 8.181, "b": 8.224, "c": 11.604}, "sites": [["Ag", "4a", 0, 0, 0], ["Ag", "4c", 0.25, 0.25, 0.25], ["Bi", "4b", 0, 0, 0.5], ["Sb", "4d", 0.25, 0.25, 0.75], ["Se", "8h", 0, 0.0015, 0.246], ["Se", "8i", 0.2419, 0.25, 0.0007]], "relaxed_in": "r²SCAN", "starting_structure": "a calculated one from the Alexandria database"}, "values": {"sites": {"Ag1": {"Vzz_1e21_V_per_m2": -0.23, "asymmetry": 0.21}, "Ag2": {"Vzz_1e21_V_per_m2": 0.23, "asymmetry": 0.18}, "Bi": {"Vzz_1e21_V_per_m2": -2.8, "asymmetry": 0.28, "Vzz_axis": "at 54° to its shortest bond (to Se)", "isotope": "209Bi", "quadrupole_coupling_size_MHz": 28.5, "highest_NQR_line_MHz": 4.73}, "Sb": {"Vzz_1e21_V_per_m2": -0.95, "asymmetry": 0.32, "isotope": "121Sb", "quadrupole_coupling_size_MHz": 12.4, "highest_NQR_line_MHz": 3.66}, "Se1": {"Vzz_1e21_V_per_m2": -3.1, "asymmetry": 0.83}, "Se2": {"Vzz_1e21_V_per_m2": 3.33, "asymmetry": 0.49}}}, "ground_state": {"method": "r²SCAN", "program": "dft", "energy_above_hull_meV_per_atom": 18, "magnetic_order": "none"}, "notes_on_the_results": {"notes": ["By Löwdin's projections, Bi's p orbital along the axis of Vzz holds 0.79 electrons, and the two across it 0.77 each on average. These counts move charge from anions to cations, so they compare only between sites with like neighbours, and to about 0.03 electron. In our tests an imbalance of under 0.2 electron followed the gradient poorly.", "Where the asymmetry is near 1, Vzz's sign and axis say little."]}, "run_times": {"this_property": ["r²SCAN single point with electric field gradients (16 atoms, 5×5×5 k-mesh, 800 eV cutoff): 90 s on 4 vCPUs (AMD EPYC).", "r²SCAN single point (16 atoms, 5×5×5 k-mesh): 52 s on 4 vCPUs (AMD EPYC).", "Together these used 9.5 vCPU-minutes."]}}